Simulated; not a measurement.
{"formula": "FeAuAl2", "space_group": "P4/mmm", "property": "electric field gradients and quadrupole couplings", "method": {"name": "r²SCAN", "program": "dft", "known_error": "These runs use the DFT code's usual PAW data, as the ground state did."}, "notes": ["The gradients are for atoms at rest. Vzz is the tensor's principal value of largest size. A coupling is the size of eQVzz/h, for the isotope's tabulated quadrupole moment Q (Stone, IAEA, INDC(NDS)-0833, 2021).", "Spin–orbit coupling is left out, which can move the gradients at and beside Au. In our tests it moved some heavy elements' by next to nothing, and Bi's in Bi₂Se₃ by over half.", "The gradients are those of the magnetic state, whose order, uneven filling of the orbitals or slight distortion can give a site a gradient or an asymmetry that the structure's symmetry forbids. Where it makes a site's atoms differ, the largest is given. An NQR line leaves out the hyperfine field of that order, which would split it.", "The remaining notes are on the crystal's structure and ground state.", "r²SCAN puts the magnetic metals Cr, Fe and Co too low in energy beside many of their compounds, so one that has been made can seem unstable, most of all where that element is among its competing phases.", "r²SCAN can give a metal moments that are too large, or that the real one lacks, and can choose the wrong order."], "caution": "Some of these results are doubtful; see the notes after them.", "values": {"sites": {"Fe": {"Vzz_1e21_V_per_m2": 2.71, "asymmetry": 0.0}, "Au": {"Vzz_1e21_V_per_m2": -10.9, "asymmetry": 0.0, "Vzz_axis": "along c (towards a neighbouring Fe)", "isotope": "197Au", "quadrupole_coupling_size_MHz": 144, "highest_NQR_line_MHz": 72.2}, "Al": {"Vzz_1e21_V_per_m2": 0.58, "asymmetry": 0.0, "isotope": "27Al", "quadrupole_coupling_size_MHz": 2.06, "highest_NQR_line_MHz": 0.619}}}, "structure": {"cell": {"a": 3.022, "c": 6.088}, "sites": [["Fe", "1a", 0, 0, 0], ["Au", "1b", 0, 0, 0.5], ["Al", "2h", 0.5, 0.5, 0.2173]], "relaxed_in": "r²SCAN", "starting_structure": "a calculated one from the Alexandria database"}, "ground_state": {"method": "r²SCAN", "program": "dft", "energy_above_hull_meV_per_atom": 76, "magnetic_order": "antiferromagnetic"}, "notes_on_the_results": {"notes": ["By Löwdin's projections in the DFT code, Au's d orbitals hold 9.59 electrons, and dxy + dx²−y² − (dxz + dyz)/2 − dz² is +0.03, with z along the axis of Vzz. These counts move charge from anions to cations, so they compare only between sites with like neighbours, and to about 0.03 electron. A positive imbalance makes Vzz more positive, but uneven p orbitals, which aren't counted, often outweigh it.", "The gradient at Au is less sure than the known error says. Those of linear gold(I) were 11 to 38% too small, and those of square-planar gold(III) up to 1.9 mm/s off, most of all where the measured one is near zero.", "At Fe and Al, a coarser mesh of k-points may change the gradient by up to a quarter, or by 0.04 × 10²¹ V/m² where it is small."]}, "run_times": {"this_property": ["r²SCAN single point with electric field gradients (8 atoms, 3,528 k-points, spin-polarised): 68 s on 4 vCPUs (Intel Xeon).", "r²SCAN single point with electric field gradients on a coarser k-mesh as a check (8 atoms, 1,694 k-points, spin-polarised): 1.9 min on 4 vCPUs (Intel Xeon).", "r²SCAN single point (8 atoms, 768 k-points, spin-polarised): 40 s on 4 vCPUs (AMD EPYC).", "Together these used 15 vCPU-minutes."]}}